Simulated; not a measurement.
{"formula": "Fe3Al2Si3O12", "space_group": "Ia-3d", "property": "relaxed structure and ground state", "method": {"name": "vdW-DF-cx", "program": "VASP 6.6.1", "in_general": "The crystal is relaxed with density functional theory in VASP, a plane-wave PAW code, using vdW-DF-cx, a nonlocal van der Waals functional, with spin. DFT starts from a learned potential's guess (PET-MAD or PET-OMat) where that lies near the starting structure, and from the starting structure too where the guess goes far. A few collinear magnetic orders are tried wherever a moment survives, and the relaxation keeps the starting symmetry unless such an order lowers it. All this is at 0 K, for perfectly ordered crystals, without zero-point energy, spin–orbit coupling or a Hubbard U. VASP gives the energies, forces and stresses, and our own optimiser moves the atoms and the cell, with the stress corrected for the finite cutoff.", "caveats": ["This functional's exchange is a GGA's, which makes a magnetic insulator's gap far too narrow, or closes it. In our test rev-vdW-DF2 gave NiCl₂ 1.0 eV, where HSE06 gave 4.2.", "The ground state's runs didn't search the filling of the open d or f shell, so a state of lower energy, perhaps with a gap, may have been missed."]}, "notes": ["This functional's exchange is a GGA's, which makes a magnetic insulator's gap far too narrow, or closes it. In our test rev-vdW-DF2 gave NiCl₂ 1.0 eV, where HSE06 gave 4.2."], "values": {"volume_Å3_per_atom": 9.55, "density_g_per_cm3": 4.33, "formation_energy_eV_per_atom": -2.324, "band_gap_eV": 0.0, "magnetic_order": "antiferromagnetic", "net_spin_moment_μB_per_formula_unit": 0.0, "largest_atomic_spin_moment_μB": 3.45}, "structure": {"cell": {"a": 11.517}, "sites": [["Fe", "24c", 0.125, 0, 0.25], ["Al", "16a", 0, 0, 0], ["Si", "24d", 0.375, 0, 0.25], ["O", "96h", 0.0339, 0.0515, 0.6525]], "relaxed_in": "vdW-DF-cx", "starting_structure": "a measured one from the Crystallography Open Database", "before_relaxation": {"space_group": "Ia-3d", "cell": {"a": 11.525}, "sites": [["Fe", "24c", 0.125, 0, 0.25], ["Al", "16a", 0, 0, 0], ["Si", "24d", 0.375, 0, 0.25], ["O", "96h", 0.034, 0.049, 0.6528]]}}, "measured": ["Measured at 293 K: a = 11.525 Å (Physics and Chemistry of Minerals 19, 121, 1992; COD 9006109). That crystal was made under high pressure. The relaxed volume is 0.2% smaller. In the measured cell, the relaxed fractional coordinates put every atom within 0.03 Å of its measured place."], "notes_on_the_results": {"notes": ["Relaxed Fe₃Al₂Si₃O₁₂: space group Ia-3d, 80 atoms in the primitive cell, 9.55 Å³ per atom, 4.33 g/cm³", "Neighbours: Fe has 8 O (4 at 2.23 and 4 at 2.34 Å). Al has 6 O at 1.89 Å [AlO₆ octahedron]. Si has 4 O at 1.65 Å [SiO₄ tetrahedron, angles 101 to 114°]. O has 1 Si at 1.65 Å, 1 Al at 1.89 Å (Si–O–Al 131°) and 2 Fe at 2.23 and 2.34 Å. The shortest Fe–Si distance is 2.88 Å, Fe–Al 3.22 Å, Al–Si 3.22 Å, Fe–Fe 3.53 Å and Si–Si 3.53 Å.", "Formation energy: −2.324 eV per atom, from ferromagnetic bcc Fe (space group Im-3m), fcc Al (space group Fm-3m), Si (space group Fd-3m) and O₂ molecules.", "Magnetism: undecided, since the lowest states are too close to rank with confidence. One has a net moment of 12.0 μB per formula unit, and the results here are for another, which is antiferromagnetic, with no net moment. Spins are parallel out to 3.53 Å, and opposed in all of the Fe–Fe pairs at 5.39 Å and in all at 5.76 Å. The moments within atomic spheres, whose radii are about 0.4 of each atom's shortest bond and so grow with it, are Fe ±3.45, O ±0.06 μB. A doubled cell would be over our limit of 80 atoms, so spins that are one cell apart were parallel in every start.", "This is the lowest state found from five collinear starts. On the structure relaxed from parallel spins, rougher runs with fewer k-points give the states these energies in meV per Fe, by the share of Fe–Fe pairs that are opposed: this order (none at 3.53 Å and all at 5.39 Å), −3.5; parallel, 0; half at 3.53 Å and half at 5.39 Å, +9.6; 2/3 at 3.53 Å and 2/3 at 5.39 Å, +12.5. With the full k-points, and relaxed only where that promised a gain, this state lies 3.5 meV per Fe below parallel spins. This order promised next to none, so its structure is the one to which the parallel start relaxed. The list leaves out the state without moments, which lies at +2411.", "Band gap (vdW-DF-cx): none, so it is a metal. Its Fermi level lies about 0.6 eV above a gap of about 1.2 eV, with 12 electrons between them for every 80 atoms, and about 0.3 eV below a gap of about 0.6 eV, with 12 holes between them for every 80 atoms. The density of states at the Fermi level, averaged over about 0.1 eV, is 0.92 per eV per atom."]}, "run_times": {"this_calculation": ["The learned potential PET-OMat, first guess at the structure, which DFT may not use (80 atoms): 12 s on 4 vCPUs (Intel Xeon).", "VASP, vdW-DF-cx single point, 8 runs (80 atoms): from 4.2 min (3×3×3 k-mesh, light settings) to 46 min (3×3×3 k-mesh, spin-polarised, light settings) on 32 vCPUs, summing to 2.8 h.", "The learned potential PET-OMat, finite-difference Hessian to precondition DFT's relaxation (80 atoms): 15 s on 4 vCPUs (AMD EPYC).", "VASP, vdW-DF-cx relaxation (80 atoms, 3×3×3 k-mesh, spin-polarised, 3 steps): 40 min on 32 vCPUs (AMD EPYC).", "VASP, vdW-DF-cx single point with band energies (80 atoms, 4×4×4 k-mesh, bands at 19 k-points, spin-polarised): 88 min on 32 vCPUs (Intel Xeon).", "Together these used 157 vCPU-hours."]}}